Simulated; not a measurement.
{"formula": "Mn7ZnN2", "space_group": "P4/mmm", "property": "magnetocrystalline anisotropy and orbital moments", "method": {"name": "r²SCAN with spin–orbit coupling, in the projected form, by second variation, summed by tetrahedra, without the spins' canting", "program": "dft", "known_error": "On 20 ferromagnetic metals in our tests, given their measured structures and orders, it had the measured easy direction for 16 and the anisotropy constant within a factor of two for 10, but another order can reverse its sign. r²SCAN has no unique form for spins that can tilt. On 60 random magnets with small cells, in the DFT code but with smearing, older PAW data and coarser k-meshes, the spin–orbit part in its multicollinear form, which we trust less, differed from the projected form's by a median of 21%, and had the other sign for 6."}, "notes": ["The anisotropy field is 2K/M, the magnetic hardness is √(K/μ₀M²), and the bound on the energy product is for a coercivity as large as that field.", "The anisotropy is for 0 K, and includes the dipolar energy. We haven't tested the orbital moments against measurements.", "The remaining notes are on the crystal's structure and ground state.", "r²SCAN can give a metal moments that are too large, or that the real one lacks, and can choose the wrong order.", "r²SCAN's large moments on Mn made several metals' volumes over 5% too large in our tests."], "values": {"anisotropy_constant_MJ_per_m3": 0.15, "anisotropy_energy_meV_per_magnetic_atom": 0.017, "easy_axis": "c", "direction_is_clear_of_the_k_point_error": true, "anisotropy_field_T": 0.35, "magnetic_hardness_parameter": 0.39, "bound_on_the_energy_product_kJ_per_m3": 211, "spin_magnetisation_T": 1.11, "orbital_moments_μB": {"spins along c": {"Mn1": 0.011, "Mn2": 0.014, "Mn3": 0.015, "Mn4": 0.008, "Zn": -0.003, "N": -0.003}, "spins along a": {"Mn1": -0.005, "Mn2": 0.003, "Mn3": 0.008, "Mn4": 0.01, "Zn": -0.004, "N": -0.001}}}, "structure": {"cell": {"a": 3.967, "c": 7.715}, "sites": [["Mn", "1a", 0, 0, 0], ["Mn", "1b", 0, 0, 0.5], ["Mn", "1c", 0.5, 0.5, 0], ["Mn", "4i", 0, 0.5, 0.2371], ["Zn", "1d", 0.5, 0.5, 0.5], ["N", "2g", 0, 0, 0.2471]], "relaxed_in": "r²SCAN", "starting_structure": "a calculated one, made by putting other elements into a structure from the Materials Project or the Crystallography Open Database and relaxing it with the learned potential PET-OMat"}, "ground_state": {"method": "r²SCAN", "program": "dft", "energy_above_hull_meV_per_atom": 0, "magnetic_order": "ferrimagnetic"}, "notes_on_the_results": {"notes": ["In the calculated order, spins are opposed in all of the Mn1–Mn4 pairs at 2.70 Å and in all of the Mn3–Mn4 pairs at 2.70 Å. An element's sites are numbered as they come in the structure. The real crystal's pattern can be another.", "Spin–orbit coupling is added to the collinear state by second variation. In r²SCAN the spin moments within atomic spheres are Mn1 −1.32, Mn2 3.13, Mn3 −3.88, Mn4 3.09, Zn −0.17, N −0.08 μB.", "The easy axis is c. Spins at right angles to it, along a, cost 0.0165 meV per magnetic atom more, so K = 0.153 MJ/m³, to within about 0.003 from the k-points and how they are summed.", "In meV per magnetic atom, the energy along a less that along c is made of +0.091 from spin–orbit coupling in second variation with smearing, +0.000 from removing the smearing and −0.074 from the dipolar fields between the atoms (without a sample's shape). Half the change in each element's spin–orbit energy is Mn +0.091, Zn +0.000, N +0.000. That splits what two elements cause together equally between them, and would add up to the first part if second order were exact.", "Orbital moments are means over a site's atoms, projected on orthogonalised (Löwdin) atomic orbitals, in second variation, and positive where parallel to the atom's spin.", "The dipolar part is summed over the spin density of the run without spin–orbit coupling. It leaves out each atom's field on itself, taking an atom to be all the points that lie nearest to it. With touching spheres as the atoms, it would be −0.070 meV per magnetic atom, in place of −0.074.", "In its projected form, r²SCAN sees the spin density only along the direction that is being tested, so a tilt of the spins away from that direction has no exchange field. Symmetry lets the spins cant when they lie along some of these directions. The projected form leaves out the energy of that canting, which can exceed the whole anisotropy, and reverse its sign.", "The finest k-mesh has 3,456 points. The directions' energies are summed on it by tetrahedra, which have no smearing but converge more slowly with the k-mesh. The density, the spin and orbital moments and the elements' shares have a Gaussian smearing of 0.1 eV. The PAW data and the cutoff, of 561 eV, are the defaults of the DFT code."]}, "run_times": {"this_property": ["r²SCAN single point (10 atoms, 432 k-points, spin-polarised): 24 s on 4 vCPUs (Intel Xeon).", "NumPy and SciPy, dipolar sum over the spin density: 4 s on 4 vCPUs (Intel Xeon).", "r²SCAN single point with force-theorem magnetic anisotropy, continued from the converged state (10 atoms, 432 k-points, 3,456-point k-mesh for the non-self-consistent bands, spin-polarised): 3.2 min on 4 vCPUs (Intel Xeon).", "Together these used 15 vCPU-minutes."]}}